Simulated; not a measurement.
{"formula": "NbSi2", "space_group": "P6_222", "property": "relaxed structure and ground state", "method": {"name": "OFR2", "program": "VASP 6.6.1", "in_general": "The crystal is relaxed with density functional theory in VASP, a plane-wave PAW code, using OFR2, a meta-GGA functional that takes the density's Laplacian in place of the orbitals' kinetic energy, with spin. DFT starts from a learned potential's guess (PET-MAD or PET-OMat) where that lies near the starting structure, and from the starting structure too where the guess goes far. A few collinear magnetic orders are tried wherever a moment survives, and the relaxation keeps the starting symmetry unless such an order lowers it. All this is at 0 K, for perfectly ordered crystals, without zero-point energy, spin–orbit coupling, a Hubbard U or long-range dispersion forces. VASP gives the energies, forces and stresses, and our own optimiser moves the atoms and the cell, with the stress corrected for the finite cutoff. In our tests 14 of 17 magnets with up to four atoms gave a result, for 4 to 38 core-hours each, and most larger ones hadn't after three hours on 16 CPUs. Its stress missed its energy's slope by enough to move the volumes of elemental H, Mn and Fe by 4 to 5%, and its forces on Zr were noisy by up to 0.08 eV/Å. Two elements that it doesn't take here converged in it to energies that seem too low by over 0.1 eV per atom, and a compound could do the same.", "caveats": ["In our tests this functional took one or more elements, which it isn't run on, to energies that seem too low by over 0.1 eV per atom. A compound could do the same."]}, "values": {"volume_Å3_per_atom": 14.5, "density_g_per_cm3": 5.69, "formation_energy_eV_per_atom": -0.52, "band_gap_eV": 0.0, "magnetic_order": "none"}, "structure": {"cell": {"a": 4.787, "c": 6.578}, "sites": [["Nb", "3c", 0.5, 0, 0], ["Si", "6i", 0.1588, 0.3176, 0]], "relaxed_in": "OFR2", "starting_structure": "a measured one from the Crystallography Open Database", "before_relaxation": {"space_group": "P6_222", "cell": {"a": 4.797, "c": 6.592}, "sites": [["Nb", "3c", 0.5, 0, 0], ["Si", "6i", 0.1593, 0.3186, 0]]}}, "measured": ["Measured at an unlisted temperature: a = 4.797 Å and c = 6.592 Å (Materials Research Society Symposia Proceedings 646 N4.3.1, 2001; COD 1532204). The relaxed volume is 0.6% smaller. In the measured cell, the relaxed fractional coordinates put every atom within 0.01 Å of its measured place."], "notes_on_the_results": {"notes": ["Relaxed NbSi₂: space group P6_222, 9 atoms in the primitive cell, 14.50 Å³ per atom, 5.69 g/cm³", "Neighbours: Nb has 10 Si (4 at 2.61, 4 at 2.73 and 2 at 2.83 Å) and 4 Nb at 3.25 Å. Si has 5 Si (2 at 2.56, 1 at 2.63 and 2 at 2.83 Å) and 5 Nb (2 at 2.61, 2 at 2.73 and 1 at 2.83 Å).", "Formation energy: −0.520 eV per atom, from bcc Nb (space group Im-3m) and Si (space group Fd-3m).", "Magnetism: no moments. No lower state came from starting with parallel spins.", "Band gap (OFR2): none, so it is a metal. The density of states at the Fermi level, averaged over about 0.1 eV, is 0.37 per eV per atom."]}, "run_times": {"this_calculation": ["VASP, OFR2 single point, 4 runs (9 atoms): from 2.8 min (48 k-points, spin-polarised, light settings) to 6.3 min (486 k-points) on 4 vCPUs, summing to 18 min.", "The learned potential PET-OMat, finite-difference Hessian to precondition DFT's relaxation, 2 runs (9 atoms): 9 to 12 s each on 4 vCPUs (AMD EPYC).", "VASP, OFR2 relaxation, 2 runs (9 atoms, 3 steps): 3.3 min (245 k-points) and 3.7 min (486 k-points) on 16 vCPUs (AMD EPYC).", "VASP, OFR2 single point with band energies (9 atoms, 384 k-points, bands at 100 k-points): 3.5 min on 16 vCPUs (AMD EPYC).", "Together these used 4.0 vCPU-hours."]}}